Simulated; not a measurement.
{"formula": "Rb3ScCl6", "space_group": "Fm-3m", "property": "refractive index and optical absorption", "method": {"name": "r²SCAN+rVV10 by independent particles, moved to HSE06's gap, without excitons, local fields, phonons or spin–orbit coupling", "program": "dft", "known_error": "In our tests on 54 crystals with direct gaps over 1.2 eV, it missed the refractive index measured below the gap by 3% on average, while Abbe numbers were about a quarter too high, and absorption near the edge was often only half the measured."}, "notes": ["The onsets rest on HSE06's gap, which is too narrow in such halides, and leave out excitons, which lower a real edge and so take back part of that error. In our tests on five, that gap lay from 1.5 eV under the measured edge of absorption to 0.3 above it.", "The remaining notes are on the crystal's structure and ground state.", "A real form can lie above another if it is made at high pressure or temperature. DFT can also misrank two forms, as r²SCAN puts rutile above anatase, and hcp Co above bcc.", "The gap of a halide in r²SCAN+rVV10 is typically 25 to 35% too narrow, by our tests."], "caution": "The crystal's structure or ground state is in some doubt; see the notes after the results.", "values": {"refractive_index_at_long_wavelengths": 1.61, "electronic_permittivity": 2.59, "refractive_index_at_589_nm": 1.63, "abbe_number": 39, "onset_of_direct_absorption_at_1_per_μm_eV": 5.97, "onset_above_band_gap_eV": 0.22, "onset_of_direct_absorption_at_10_per_μm_eV": 6.09, "direct_absorption_at_589_nm_per_μm": 0, "efficiency_of_an_ideal_solar_cell_0.5_μm_thick_by_direct_absorption_percent": 0.0}, "structure": {"cell": {"a": 10.97}, "sites": [["Rb", "4a", 0, 0, 0], ["Rb", "8c", 0.25, 0.25, 0.25], ["Sc", "4b", 0.5, 0.5, 0.5], ["Cl", "24e", 0.2748, 0, 0]], "relaxed_in": "r²SCAN+rVV10", "starting_structure": "a measured one from the Crystallography Open Database"}, "ground_state": {"method": "r²SCAN+rVV10", "program": "dft", "energy_above_hull_meV_per_atom": 77, "magnetic_order": "none"}, "notes_on_the_results": {"notes": ["Every transition is moved up by 1.15 eV, which makes the least direct gap 5.76 eV, as in HSE06. That is also its band gap, to within 0.02 eV.", "The transition across r²SCAN+rVV10's least direct gap, at X, is forbidden or nearly so: its Kane energy 2|p|²/m is under 0.01 eV. The first transition at that point whose mean Kane energy is 1 eV or more lies 0.36 eV higher.", "Up to 13 eV, the mean ε₂, smoothed, has 5 peaks, of which the lowest in energy and the most prominent are 3.6 at 6.4 eV, 3.3 at 7.8 eV, 3.2 at 9.2 eV and 2.4 at 11.9 eV.", "The remaining notes are on the crystal's structure and ground state.", "Its volume ends 8% larger than in the measured structure from which it began, which is beyond the usual error.", "The crystal lies 77 meV per atom above another structure of this formula, one built by analogy with a form of K₃ScCl₆, in space group P2_1/c."]}, "run_times": {"this_property": ["HSE06 single point with band energies (10 atoms, 16 k-points, bands at 2 k-points): 13 s on 16 vCPUs (AMD EPYC).", "r²SCAN+rVV10 single point with independent-particle optics, 2 runs (10 atoms, 4×4×4 k-mesh): 12 s (1 k-point for the optics, 37 empty bands) and 54 s (63 empty bands) on 4 vCPUs (AMD EPYC).", "Together these used 7.9 vCPU-minutes."]}}